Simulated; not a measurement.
{"formula": "AgCl", "space_group": "Fm-3m", "property": "the electronic permittivity and Born charges in a chosen functional, on the same structure", "method": {"name": "the electrons' response, starting from the crystal as relaxed in r²SCAN", "program": "our DFT code", "settings": {"functional": "pbesol"}, "run_in": "PBEsol", "as_run": ["Our DFT code calculated the response to a field by perturbation theory in PBEsol, on the structure from r²SCAN."], "by_quantity": ["birefringence: PBEsol, on the structure from r²SCAN, of the electrons alone, at long wavelengths; in size", "electronic permittivity: PBEsol, on the structure from r²SCAN", "refractive index: PBEsol, on the structure from r²SCAN, of the electrons alone, at long wavelengths"], "in_general": "Perturbation theory in the chosen functional, with no U, gives the electrons' response to a uniform field, with local fields and exchange and correlation. The structure and magnetic order stay the ground state's, so a difference between functionals is the electrons' alone. Against about 20 crystals' measurements, the mean permittivity in PBEsol was typically 10% high, in r²SCAN 4% high and in HSE06 2% off, more at narrow gaps. Our DFT code, or in a repeat VASP, gives the permittivity and the Born charges, and our own scripts impose the crystal's symmetry and the charges' sum rule, and take square roots for the indices."}, "notes": ["Our DFT code calculated the response to a field by perturbation theory in PBEsol, on the structure from r²SCAN."], "structure": {"cell": {"a": 5.545}, "sites": [["Ag", "4a", 0, 0, 0], ["Cl", "4b", 0.5, 0.5, 0.5]], "relaxed_in": "r²SCAN", "starting_structure": "a measured one from the Crystallography Open Database"}, "values": {"electronic_permittivity_in_PBEsol": 5.33, "refractive_index_in_PBEsol": 2.309, "birefringence_in_PBEsol": 0}, "notes_on_the_results": {"notes": ["Electronic permittivity ε∞, with the ions held: 5.33. Well below the gap and above the vibrations, the mean gives a refractive index of 2.309.", "Born charges in e, as means over directions: Ag +1.45, Cl −1.45."]}, "run_times": {"this_calculation": ["Our DFT code, PBEsol single point (2 atoms, 6×6×6 k-mesh): 2 s on 4 vCPUs (Intel Xeon).", "Our DFT code, PBEsol DFPT permittivity and Born charges with their ground state (2 atoms, 6×6×6 k-mesh, 6×6×6 k-mesh for the field's response in a reduced basis): 14 s on 4 vCPUs (Intel Xeon).", "Together these used 64 vCPU-seconds."]}}